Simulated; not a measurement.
{"formula": "ScAg", "space_group": "Pm-3m", "property": "relaxed structure and ground state", "method": {"name": "r²SCAN", "program": "VASP 6.6.1", "in_general": "The crystal is relaxed with density functional theory in VASP, a plane-wave PAW code, using r²SCAN, a meta-GGA functional, with spin. DFT starts from a learned potential's guess (PET-MAD or PET-OMat) where that lies near the starting structure, and from the starting structure too where the guess goes far. A few collinear magnetic orders are tried wherever a moment survives, and the relaxation keeps the starting symmetry unless such an order lowers it. All this is at 0 K, for perfectly ordered crystals, without zero-point energy, spin–orbit coupling, a Hubbard U or long-range dispersion forces. VASP gives the energies, forces and stresses, and our own optimiser moves the atoms and the cell, with the stress corrected for the finite cutoff."}, "values": {"volume_Å3_per_atom": 19.92, "density_g_per_cm3": 6.37, "formation_energy_eV_per_atom": -0.267, "cohesive_energy_eV_per_atom": 3.71, "band_gap_eV": 0.0, "magnetic_order": "none"}, "structure": {"cell": {"a": 3.415}, "sites": [["Sc", "1a", 0, 0, 0], ["Ag", "1b", 0.5, 0.5, 0.5]], "relaxed_in": "r²SCAN", "starting_structure": "a measured one from the Crystallography Open Database", "before_relaxation": {"space_group": "Pm-3m", "cell": {"a": 3.412}, "sites": [["Sc", "1a", 0, 0, 0], ["Ag", "1b", 0.5, 0.5, 0.5]]}}, "measured": ["Measured at an unlisted temperature: a = 3.412 Å (Transactions of the Metallurgical Society of AIME 224, 1082, 1962; COD 1509537). The relaxed volume is 0.3% larger."], "notes_on_the_results": {"notes": ["Relaxed ScAg: space group Pm-3m, 2 atoms in the primitive cell, 19.92 Å³ per atom, 6.37 g/cm³", "Neighbours: Sc has 8 Ag at 2.96 Å and 6 Sc at 3.42 Å. Ag has 8 Sc at 2.96 Å and 6 Ag at 3.42 Å.", "Formation energy: −0.267 eV per atom, from hcp Sc (space group P6_3/mmc, ferromagnetic in r²SCAN, unlike the real metal; the moments lower it by about 40 meV per atom) and fcc Ag (space group Fm-3m).", "Cohesive energy: 3.71 eV per atom, from free atoms. The elements' own are Sc 4.02, Ag 2.87.", "Magnetism: no moments. No lower state came from starting with parallel spins.", "Band gap (r²SCAN): none, so it is a metal. The density of states at the Fermi level, averaged over about 0.1 eV, is 0.68 per eV per atom."]}, "run_times": {"this_calculation": ["VASP, r²SCAN single point, 3 runs (2 atoms, light settings): from 19 s (108 k-points, spin-polarised) to 40 s (11×11×11 k-mesh, spin-polarised) on 4 vCPUs (Intel Xeon), summing to 78 s.", "The learned potential PET-OMat, finite-difference Hessian to precondition DFT's relaxation, 2 runs (2 atoms): 8 to 14 s each on 4 vCPUs.", "VASP, r²SCAN relaxation, 2 runs (2 atoms, 2 steps): 45 s (1,372 k-points) and 77 s (2,916 k-points) on 4 vCPUs (Intel Xeon).", "VASP, r²SCAN single point with band energies (2 atoms, 1,024 k-points, bands at 118 k-points): 45 s on 4 vCPUs (Intel Xeon).", "Together these used 18 vCPU-minutes."]}}